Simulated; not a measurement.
{"formula": "Cr7Mn", "space_group": "R-3m", "property": "relaxed structure and formation energy", "method": {"name": "r²SCAN", "program": "dft", "known_error": "On magnetic metals in our tests, it missed measured formation enthalpies by 0.08 eV per atom and volumes by 2% on average. Its competing phases and elements may have used any of our builds. Put on one zero, their energies agreed within 0.13 meV per atom in nine of ten, but about one magnetic run in fifty ended in another state."}, "notes": ["A learned potential took the relaxation's first steps, and DFT finished it. No distortion of lower symmetry was looked for, except any that an order of spins or orbitals brings, so the crystal may be unstable against one.", "The hull is built from a list of measured and predicted phases of these elements, in the same method. Most of those were relaxed by a learned potential and then loosely by DFT, which in a few left the potential's cell as it was.", "In our tests the cohesive energies of 22 transition metals missed by 0.4 eV per atom on average, and a compound carries its elements' errors in proportion.", "The states at the Fermi level are averaged over about 0.1 eV.", "A label such as Cr1 counts that element's sites, in the structure's order.", "The formation energy is relative to antiferromagnetic bcc Cr and antiferromagnetic δ-Mn (lower in r²SCAN than its usual form).", "Our list of phases has no other structure of this formula, so none was compared.", "r²SCAN puts the magnetic metals Cr, Fe and Co too low in energy beside many of their compounds, so one that has been made can seem unstable, most of all where that element is among its competing phases. In our tests, the formation energies of CoSb, Co₂P, Zr₂Co, HfCo₂, FeGe, FeSi and Cr₃Si lay about 0.1 to 0.2 eV per atom above measured ones, but those of Pt's alloys with Cr or Fe (CrPt₃, FePt, FePt₃ and Fe₃Pt) lay about as far below.", "r²SCAN can give a metal moments that are too large, or that the real one lacks, and can choose the wrong order.", "r²SCAN's large moments on Cr made several metals' volumes over 5% too large in our tests."], "values": {"formation_energy_eV_per_atom": 0.018, "energy_above_hull_meV_per_atom": 18, "cohesive_energy_eV_per_atom": 3.44, "band_gap_eV": 0.0, "states_at_fermi_level_per_eV_per_atom": 0.31, "unenhanced_sommerfeld_coefficient_mJ_per_K2_per_mol_of_atoms": 0.73, "density_g_per_cm3": 6.59, "volume_Å3_per_atom": 13.2, "magnetic_order": "antiferromagnetic", "kind_of_order_is_decided_in_this_method": true, "net_moment_μB_per_formula_unit": 0.0, "dimensions_of_bonding": 3, "is_polar": false, "nearest_neighbours_Å": {"Cr–Cr": 2.56, "Cr–Mn": 2.58}, "neighbours": {"Cr1": "13 Cr (7 at 2.56 to 2.58 and 6 at 2.97 to 2.99 Å) and 1 Mn at 2.58 Å", "Cr2": "11 Cr (7 at 2.58, 2 at 2.97 and 2 at 2.99 Å) and 3 Mn (1 at 2.59, 1 at 2.97 and 1 at 2.99 Å)", "Cr3": "13 Cr (7 at 2.57 to 2.58 and 6 at 2.97 to 2.99 Å) and 1 Mn at 2.58 Å", "Mn": "13 Cr (7 at 2.58 to 2.59 and 6 at 2.97 to 2.99 Å) and 1 Mn at 2.60 Å"}, "lowest_mixture_of_other_formulas": [{"formula": "Cr", "share_of_atoms": 0.875}, {"formula": "Mn", "share_of_atoms": 0.125}], "energy_above_that_mixture_meV_per_atom": 18}, "structure": {"cell": {"a": 8.421, "c": 10.315}, "sites": [["Cr", "6c", 0, 0, 0.1243], ["Cr", "18h", 0.167, 0.833, 0.4585], ["Cr", "18h", 0.1662, 0.8338, 0.9581], ["Mn", "6c", 0, 0, 0.3739]], "relaxed_in": "r²SCAN", "before_relaxation": {"source": "a calculated one from the Alexandria database", "space_group": "R-3m", "cell": {"a": 8.031, "c": 9.849}, "sites": [["Cr", "6c", 0, 0, 0.1262], ["Cr", "18h", 0.1661, 0.8339, 0.4589], ["Cr", "18h", 0.1661, 0.8339, 0.9587], ["Mn", "6c", 0, 0, 0.3725]]}}, "run_times": {"relaxation_and_ground_state": ["The learned potential PET-OMat, first guess at the structure, which DFT may not use (16 atoms): 12 s on 4 vCPUs (AMD EPYC).", "r²SCAN single point, 40 runs (16 atoms): from 24 s to 3.2 min (both of those: 196 k-points, spin-polarised, light settings) on 4 vCPUs (Intel Xeon), summing to 55 min.", "r²SCAN single point, 48 runs (spin-polarised): from 10 s (32 atoms, 98 k-points, light settings) to 74 s (32 atoms, 128 k-points, light settings) on 16 vCPUs, summing to 24 min.", "r²SCAN relaxation, 5 runs (16 atoms, spin-polarised): from 13 s (196 k-points, 8 steps) to 57 s (256 k-points, 6 steps) on 16 vCPUs, summing to 2.7 min.", "r²SCAN single point, 3 runs (16 atoms, spin-polarised): from 2.0 min (54 k-points) to 5.7 min (196 k-points, light settings) on 4 vCPUs (Intel Xeon), summing to 10 min.", "r²SCAN single point with band energies (16 atoms, 500 k-points, bands at 125 k-points, spin-polarised): 51 s on 16 vCPUs (AMD EPYC).", "Together these used 12 vCPU-hours."]}}